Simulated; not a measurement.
{"formula": "FeSc2TiO6", "space_group": "P1", "property": "piezoelectric response", "method": {"name": "r²SCAN+U (U = 2.5 eV on Fe and 1.4 eV on Ti), from the Berry phases and stresses of strained cells, the Born charges and the vibrations at Γ, at 0 K, with those charges from Berry phases, and with the electronic permittivity in HSE06, in its magnetic order", "program": "dft", "known_error": "In our tests of r²SCAN on three crystals like wurtzite, d₃₃ was 2 to 20% from the measured one, and a soft crystal's coefficients, or those whose electrons' and atoms' parts largely cancel, can be much further off; none of those tests was on a magnet."}, "notes": ["Perturbation theory here doesn't take r²SCAN with spin, so the electronic permittivity, on which k² and g rest in part, is HSE06's. In our tests HSE06's electronic permittivity was 5% below the measured one in MnO, and 7 to 25% below PBEsol+U's in four oxides.", "The coefficients are the independent ones of one domain, in Voigt's notation, with x along a and y in the plane of a and b. e is for a held strain, and d for a free crystal. Both change sign in the inverted crystal.", "The remaining notes are on the crystal's structure and ground state.", "In our tests on oxides, the gap in r²SCAN with a U missed measured ones by 0.5 eV on average, and was about as often too wide as too narrow.", "r²SCAN+U can choose the wrong magnetic order, or give one to a crystal that really has none."], "values": {"largest_longitudinal_e_C_per_m2": 1.43, "largest_longitudinal_d_pC_per_N": 6.4, "largest_shear_d_pC_per_N": 8.3, "size_of_hydrostatic_d_pC_per_N": 5.3, "largest_longitudinal_g_mV_m_per_N": 32.9, "largest_thickness_coupling_k2_percent": 3.9, "largest_shear_thickness_coupling_k2_percent": 2.1, "largest_clamped_film_e31f_C_per_m2": 0.77, "largest_harvesting_figure_GPa": 3.2, "e_C_per_m2": {"e11": -0.12, "e12": 0.15, "e13": -0.07, "e14": 0.5, "e15": -0.35, "e16": 0.14, "e21": 0.26, "e22": -0.35, "e23": 0.07, "e24": -0.04, "e25": 0.02, "e26": 0.04, "e31": -0.93, "e32": -0.75, "e33": -1.11, "e34": 0.0, "e35": -0.3, "e36": 0.11}, "d_pC_per_N": {"d11": -1.1, "d12": 1.2, "d13": -0.1, "d14": 7.7, "d15": -4.3, "d16": 2.9, "d21": 2.0, "d22": -2.5, "d23": 0.4, "d24": -0.7, "d25": 0.2, "d26": 0.1, "d31": -1.4, "d32": -0.3, "d33": -3.6, "d34": -0.4, "d35": -3.9, "d36": 1.9}}, "structure": {"cell": {"a": 5.223, "b": 5.236, "c": 5.545, "alpha": 117.22, "beta": 90.99, "gamma": 119.59}, "sites": [["Fe", "1a", 0, 0, 0], ["Sc", "1a", 0.2163, 0.4323, 0.6403], ["Sc", "1a", 0.7182, 0.436, 0.14], ["Ti", "1a", 0.5098, 0.0167, 0.5169], ["O", "1a", 0.1431, 0.5616, 0.3366], ["O", "1a", 0.3226, 0.2151, 0.8153], ["O", "1a", 0.4086, 0.196, 0.3259], ["O", "1a", 0.6124, 0.9241, 0.8226], ["O", "1a", 0.7854, 0.9231, 0.3365], ["O", "1a", 0.8976, 0.4973, 0.8127]], "relaxed_in": "r²SCAN+U (U = 2.5 eV on Fe and 1.4 eV on Ti)", "starting_structure": "a calculated one from the Alexandria database"}, "ground_state": {"method": "r²SCAN+U", "program": "dft", "energy_above_hull_meV_per_atom": 24, "magnetic_order": "antiferromagnetic"}, "notes_on_the_results": {"notes": ["Elastic constants, with the atoms free and no field: C₁₁ = 312, C₁₂ = 168, C₁₃ = 123, C₂₂ = 295, C₂₃ = 114, C₃₃ = 246, C₄₄ = 62.0, C₅₅ = 75.2 and C₆₆ = 78.9 GPa, among others.", "The longitudinal e is largest in size along (x, y, z) = (0.54, −0.22, 0.81), at −1.43 C/m². Of that, 0.00 comes from the electrons with the atoms held, and −1.43 from the atoms' shifts.", "A plate's most nearly longitudinal thickness vibration has a coupling k² of up to 3.9%, with the plate's normal along (x, y, z) = (0.50, −0.22, 0.84). Along it, the static permittivity with the cell held is 21.0, and the stiffness against stretching is 270 GPa. A shear thickness vibration's k² is up to 2.1%, with the normal along (x, y, z) = (−0.80, 0.60, −0.08). Its motion is along (x, y, z) = (0.17, 0.26, 0.95), with an e of 0.56 C/m² in size and a stiffness at zero field of 80.5 GPa. The static permittivity along that normal is 20.9.", "In a film that its substrate holds in the plane, the transverse coefficient e₃₁,f, which is the charge on its faces for a stretch in the plane, is up to 0.77 C/m² in size, with the film's normal along (x, y, z) = (0.68, 0.62, 0.39). With that normal, e₃₁,f is −0.77 C/m² for a stretch along (x, y, z) = (−0.34, 0.74, −0.58), against +0.10 for one across that. Of the −0.77, −0.13 comes from the electrons with the atoms held, and −0.64 from the atoms' shifts, to which the vibration at 308 cm⁻¹ (77% O and 14% Sc, by kinetic energy) gives −0.66. The harvesting figure e₃₁,f²/ε is up to 3.2 GPa, with the normal along (x, y, z) = (0.67, 0.63, 0.39), where the film's relative permittivity is 20.7.", "In size, the largest longitudinal d is 6.4 pC/N, along (x, y, z) = (0.65, −0.30, 0.69). The largest voltage coefficient g of a plate with electrodes on its faces, which is d over the free crystal's permittivity, both along its normal, is 32.9 mV m/N, along (x, y, z) = (0.65, −0.31, 0.69). The largest shear coefficient of any cut is 8.3 pC/N in size, with the field along (x, y, z) = (0.98, 0.16, −0.14), and the shear in the plane normal to the field. The hydrostatic coefficient, which is the polarisation that an equal pressure on all sides gives, is 5.3 pC/N in size.", "For comparison, the crystal was relaxed again and calculated wholly in PBEsol, with a U of 3.5 eV on Fe. Its volume there is 1.4% smaller. Its gap on the k-mesh is then 1.96 eV. That gives a largest longitudinal e of 1.49 C/m² and d of 6.8 pC/N. That relaxation, and any run in PBEsol with phonons or Berry phases, count in this record's times, but not in its values."]}, "run_times": {"this_property": ["r²SCAN+U finite-difference Γ-point phonons with their ground state (20 atoms, 75 k-points, spin-polarised): 34 min on 16 vCPUs (Intel Xeon).", "r²SCAN+U single point with Berry-phase polarisation, 74 runs (20 atoms, spin-polarised): from 27 s (75 k-points) to 3.2 min (144 k-points) on 16 vCPUs, summing to 86 min.", "HSE06 single point (20 atoms, 24 k-points, spin-polarised): 16 min on 16 vCPUs (Intel Xeon).", "HSE06 DFPT permittivity and Born charges with their ground state (20 atoms, 24 k-points, further k-points of its own for the field's response, spin-polarised): 8.3 min on 32 vCPUs (Intel Xeon).", "PBEsol+U single point, 4 runs (20 atoms, spin-polarised): from 12 s (24 k-points, light settings) to 35 s (48 k-points) on 4 vCPUs (Intel Xeon), summing to 95 s.", "PBEsol+U single point (20 atoms, 168 k-points, spin-polarised): 38 s on 16 vCPUs (Intel Xeon).", "PBEsol+U search for the lowest filling of the orbitals, 2 runs (20 atoms, spin-polarised, light settings): 17 s (18 k-points) and 30 s (12 k-points) on 4 vCPUs (Intel Xeon).", "PBEsol+U relaxation (20 atoms, 48 k-points, spin-polarised, 8 steps): 27 s on 16 vCPUs (Intel Xeon).", "PBEsol+U single point with band energies, 2 runs (20 atoms, 168 k-points, spin-polarised): 29 s (bands at 31 k-points) and 44 s (bands at 133 k-points) on 16 vCPUs (Intel Xeon).", "PBEsol+U DFPT Γ-point phonons, permittivity and Born charges with their ground state (20 atoms, 75 k-points, 144-point k-mesh for the field's response in a reduced basis, spin-polarised): 2.1 h on 16 vCPUs (Intel Xeon).", "PBEsol+U single point with Berry-phase polarisation, 13 runs (20 atoms, 168 k-points, spin-polarised): 32 to 79 s each on 16 vCPUs, summing to 11 min.", "Together these used 78 vCPU-hours."]}}